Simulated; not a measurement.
{"formula": "Sr6Te5", "space_group": "C2/m", "property": "Bader charges", "method": {"name": "r²SCAN+rVV10, with Bader's analysis of the density", "program": "our DFT code", "known_error": "In our tests on over 100 crystals, our DFT code's and VASP's mean charges of an element differed by 0.01 e in the median, and by about 0.3 e at most, in perchlorates, where our DFT code's match a calculation with all the electrons."}, "notes": ["A Bader charge is not an oxidation state: in a salt it's usually smaller, and in an alloy it also counts how the atoms share the space.", "Our own script averages the atoms' charges, and gives any maximum of the density on a bond between two like atoms of a non-metal or metalloid to those atoms.", "The values leave out spin–orbit coupling."], "caution": "The crystal's structure or ground state is in some doubt; see the notes after the results.", "structure": {"cell": {"a": 8.105, "b": 14.033, "c": 8.106, "beta": 109.52}, "sites": [["Sr", "4i", 0.2561, 0, 0.7475], ["Sr", "8j", 0.2448, 0.337, 0.7457], ["Te", "2a", 0, 0, 0], ["Te", "4g", 0, 0.3309, 0], ["Te", "4h", 0, 0.1663, 0.5]], "relaxed_in": "r²SCAN+rVV10", "starting_structure": "a calculated one from the Alexandria database"}, "values": {"mean_charges_e": {"Sr": 1.41, "Te": -1.52}, "mean_basin_volumes_Å3": {"Sr": 23.4, "Te": 54.0}, "electrons_outside_the_atoms_per_formula_unit": 0.84}, "ground_state": {"method": "r²SCAN+rVV10", "program": "our DFT code", "energy_above_hull_meV_per_atom": 55, "magnetic_order": "none"}, "notes_on_the_results": {"notes": ["The density has maxima away from the nuclei, whose 0.84 electrons per formula unit belong to no atom.", "The basins leave out 6% of the cell, where the density is under 0.001 electrons per bohr³ or belongs to no atom.", "The remaining notes are on the crystal's structure and ground state.", "In r²SCAN+rVV10, a gap as narrow as this crystal's is often half the real one, or less."]}, "run_times": {"this_property": ["Our DFT code, r²SCAN+rVV10 single point with Bader charges (11 atoms, 96 k-points): 18 s on 16 vCPUs (AMD EPYC)."]}}